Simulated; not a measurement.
{"formula": "NaBaP3O9", "space_group": "P2_12_12_1", "property": "relaxed structure and ground state", "method": {"name": "vdW-DF-cx", "program": "VASP 6.6.1", "in_general": "The crystal is relaxed with density functional theory in VASP, a plane-wave PAW code, using vdW-DF-cx, a nonlocal van der Waals functional, with spin. DFT starts from a learned potential's guess (PET-MAD or PET-OMat) where that lies near the starting structure, and from the starting structure too where the guess goes far. A few collinear magnetic orders are tried wherever a moment survives, and the relaxation keeps the starting symmetry unless such an order lowers it. All this is at 0 K, for perfectly ordered crystals, without zero-point energy, spin–orbit coupling or a Hubbard U. VASP gives the energies, forces and stresses, and our own optimiser moves the atoms and the cell, with the stress corrected for the finite cutoff."}, "values": {"volume_Å3_per_atom": 14.06, "density_g_per_cm3": 3.35, "formation_energy_eV_per_atom": -2.498, "band_gap_eV": 5.62, "least_direct_gap_eV": 5.62, "magnetic_order": "none"}, "structure": {"cell": {"a": 5.769, "b": 11.073, "c": 12.326}, "sites": [["Na", "4a", 0.1037, 0.0226, 0.3646], ["Ba", "4a", 0.0966, 0.3916, 0.4177], ["P", "4a", 0.091, 0.2992, 0.685], ["P", "4a", 0.1031, 0.6524, 0.6429], ["P", "4a", 0.1145, 0.9137, 0.6292], ["O", "4a", 0.0062, 0.0598, 0.9288], ["O", "4a", 0.0213, 1.0034, 0.5491], ["O", "4a", 0.0891, 0.1798, 0.7605], ["O", "4a", 0.0839, 0.4046, 0.7758], ["O", "4a", 0.1007, 0.7801, 0.5772], ["O", "4a", 0.1236, 0.8027, 0.885], ["O", "4a", 0.1545, 0.0629, 0.1802], ["O", "4a", 0.1661, 0.3696, 0.1948], ["O", "4a", 0.1824, 0.6935, 0.1256]], "relaxed_in": "vdW-DF-cx", "starting_structure": "a measured one from the Crystallography Open Database", "before_relaxation": {"space_group": "P2_12_12_1", "cell": {"a": 5.785, "b": 11.055, "c": 12.278}, "sites": [["Na", "4a", 0.1016, 0.0236, 0.3643], ["Ba", "4a", 0.0985, 0.392, 0.4193], ["P", "4a", 0.0905, 0.2992, 0.6863], ["P", "4a", 0.1043, 0.6526, 0.6424], ["P", "4a", 0.1152, 0.9134, 0.629], ["O", "4a", 0.0069, 0.0623, 0.9303], ["O", "4a", 0.0216, 0.9992, 0.5478], ["O", "4a", 0.0799, 0.1804, 0.7622], ["O", "4a", 0.085, 0.4043, 0.7769], ["O", "4a", 0.1114, 0.7794, 0.5791], ["O", "4a", 0.1168, 0.8027, 0.8846], ["O", "4a", 0.1548, 0.0595, 0.1807], ["O", "4a", 0.1622, 0.3703, 0.1937], ["O", "4a", 0.18, 0.6929, 0.1306]]}}, "measured": ["Measured at an unlisted temperature: a = 5.785 Å, b = 11.055 Å and c = 12.278 Å (Martin and Mitschler, Acta Crystallographica B 28, 2348, 1972; COD 2107409). The relaxed volume is 0.3% larger. In the measured cell, the relaxed fractional coordinates put every atom within 0.07 Å of its measured place."], "notes_on_the_results": {"notes": ["Relaxed NaBaP₃O₉: space group P2_12_12_1, 56 atoms in the primitive cell, 14.06 Å³ per atom, 3.35 g/cm³", "Neighbours: Na has 7 O (6 at 2.33 to 2.55 and 1 at 3.13 Å) [1 more O at 3.36 Å]. Ba has 8 O at 2.67 to 3.01 Å [1 more O at 3.40 Å]. P1, P2 and P3 have 4 O at 1.49 to 1.65 Å. O1, O2, O7 and O8 have 1 P at 1.49 to 1.50 Å, 1 Na at 2.33 to 2.55 Å and 1 Ba at 2.67 to 2.79 Å. O3 has 2 P at 1.62 and 1.65 Å (125° apart) and 1 Na at 3.13 Å. O4 and O5 have 2 P at 1.61 to 1.64 Å (124 to 127° apart). O6 and O9 have 1 P at 1.50 to 1.51 Å, 1 Na at 2.51 Å and 2 Ba at 2.72 to 3.01 Å. The shortest Na–P distance is 3.40 Å and Na–Ba 3.94 Å.", "Formation energy: −2.498 eV per atom, from bcc Na (space group Im-3m), bcc Ba (space group Im-3m), black P (space group Cmce; measured enthalpies usually start from red P or else from white P, which lies higher) and O₂ molecules.", "Magnetism: no moments survive from a start with parallel spins.", "Band gap (vdW-DF-cx): 5.62 eV, direct, at Γ."]}, "run_times": {"this_calculation": ["The learned potential PET-MAD, first guess at the structure, which DFT may not use (56 atoms): 19 s on 4 vCPUs (AMD EPYC).", "VASP, vdW-DF-cx single point, 2 runs (56 atoms): 6.9 min (45 k-points) and 7.0 min (8 k-points, spin-polarised, light settings) on 32 vCPUs (Intel Xeon).", "The learned potential PET-OMat, finite-difference Hessian to precondition DFT's relaxation (56 atoms): 21 s on 4 vCPUs (AMD EPYC).", "VASP, vdW-DF-cx relaxation (56 atoms, 8 k-points, 4 steps): 13 min on 32 vCPUs (Intel Xeon).", "VASP, vdW-DF-cx single point with band energies (56 atoms, 12 k-points, bands at 60 k-points): 19 min on 32 vCPUs (Intel Xeon).", "Together these used 25 vCPU-hours."]}}